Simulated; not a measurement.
{"formula": "TlZnCrCl6", "space_group": "P312", "property": "Bader charges", "method": {"name": "r²SCAN+U+rVV10 (U = 1 eV on Cr), with Bader's analysis of the density", "program": "our DFT code", "known_error": "In our tests on over 100 crystals, our DFT code's and VASP's mean charges of an element differed by 0.01 e in the median, and by about 0.3 e at most, in perchlorates, where our DFT code's match a calculation with all the electrons."}, "notes": ["A Bader charge is not an oxidation state: in a salt it's usually smaller, and in an alloy it also counts how the atoms share the space.", "Our own script averages the atoms' charges, and gives any maximum of the density on a bond between two like atoms of a non-metal or metalloid to those atoms.", "The values leave out spin–orbit coupling.", "The remaining notes are on the crystal's structure and ground state.", "In our tests on five chlorides and bromides, the gap in r²SCAN with a U was up to 1.5 eV too narrow.", "r²SCAN+U+rVV10 can choose the wrong magnetic order, or give one to a crystal that really has none."], "values": {"mean_charges_e": {"Tl": 0.8, "Zn": 1.23, "Cr": 1.67, "Cl": -0.62}, "mean_basin_volumes_Å3": {"Tl": 32.9, "Zn": 10.2, "Cr": 9.1, "Cl": 29.0}}, "structure": {"cell": {"a": 6.219, "c": 7.047}, "sites": [["Tl", "1a", 0, 0, 0], ["Zn", "1d", "1/3", "2/3", 0.5], ["Cr", "1f", "2/3", "1/3", 0.5], ["Cl", "6l", 0.3719, 0.0109, 0.3067]], "relaxed_in": "r²SCAN+U+rVV10 (U = 1 eV on Cr)", "starting_structure": "a calculated one from the Alexandria database"}, "ground_state": {"method": "r²SCAN+U+rVV10", "program": "our DFT code", "energy_above_hull_meV_per_atom": 42, "magnetic_order": "antiferromagnetic"}, "notes_on_the_results": {"notes": ["The basins leave out 4% of the cell, where the density is under 0.001 electrons per bohr³."]}, "run_times": {"this_property": ["Our DFT code, r²SCAN+U+rVV10 single point with Bader charges (18 atoms, 96 k-points, spin-polarised): 51 s on 16 vCPUs (Intel Xeon)."]}}